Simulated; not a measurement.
{"formula": "CaCo2Ga2", "space_group": "I4/mmm", "property": "electric field gradients and quadrupole couplings", "method": {"name": "r²SCAN", "program": "dft", "known_error": "In our tests on 74 crystals, none a known magnet or with a U, 83 quadrupole couplings lay typically 10% from the measured ones, but small ones can be far off, and in four salts with nearly degenerate d orbitals Fe's Mössbauer splittings were mostly 1.6 to 3 times too large."}, "notes": ["The gradients are for atoms at rest. Vzz is the tensor's principal value of largest size. A coupling is the size of eQVzz/h, for the isotope's tabulated quadrupole moment Q (Stone, IAEA, INDC(NDS)-0833, 2021).", "The gradients are those of the magnetic state, whose order, uneven filling of the orbitals or slight distortion can give a site a gradient or an asymmetry that the structure's symmetry forbids. Where it makes a site's atoms differ, the largest is given. An NQR line leaves out the hyperfine field of that order, which would split it.", "The remaining notes are on the crystal's structure and ground state.", "r²SCAN puts the magnetic metals Cr, Fe and Co too low in energy beside many of their compounds, so one that has been made can seem unstable, most of all where that element is among its competing phases.", "r²SCAN can give a metal moments that are too large, or that the real one lacks, and can choose the wrong order."], "caution": "Some of these results are doubtful; see the notes after them.", "values": {"sites": {"Ca": {"Vzz_1e21_V_per_m2": -2.31, "asymmetry": 0.0, "isotope": "43Ca", "quadrupole_coupling_size_MHz": 2.28, "highest_NQR_line_MHz": 0.488}, "Co": {"Vzz_1e21_V_per_m2": 1.88, "asymmetry": 0.0, "isotope": "59Co", "quadrupole_coupling_size_MHz": 19.1, "highest_NQR_line_MHz": 4.08}, "Ga": {"Vzz_1e21_V_per_m2": 6.26, "asymmetry": 0.0, "Vzz_axis": "along c", "isotope": "69Ga", "quadrupole_coupling_size_MHz": 25.9, "highest_NQR_line_MHz": 12.9}}}, "structure": {"cell": {"a": 4.134, "c": 9.813}, "sites": [["Ca", "2a", 0, 0, 0], ["Co", "4d", 0, 0.5, 0.25], ["Ga", "4e", 0, 0, 0.3623]], "relaxed_in": "r²SCAN", "starting_structure": "a calculated one from the Alexandria database"}, "ground_state": {"method": "r²SCAN", "program": "dft", "energy_above_hull_meV_per_atom": 166, "magnetic_order": "antiferromagnetic"}, "notes_on_the_results": {"notes": ["By Löwdin's projections, Ga's p orbital along the axis of Vzz holds 0.81 electrons, and the two across it 0.89 each on average. These counts move charge from anions to cations, so they compare only between sites with like neighbours, and to about 0.03 electron. In our tests an imbalance of under 0.2 electron followed the gradient poorly.", "At Ca and Co, a coarser mesh of k-points may change the gradient by up to a quarter, or by 0.04 × 10²¹ V/m² where it is small."]}, "run_times": {"this_property": ["r²SCAN single point with electric field gradients (5 atoms, 4,800 k-points, spin-polarised): 2.6 min on 16 vCPUs (Intel Xeon).", "r²SCAN single point with electric field gradients (5 atoms, 2,025 k-points, spin-polarised): 97 s on 4 vCPUs (Intel Xeon).", "r²SCAN single point (5 atoms, 1,152 k-points, spin-polarised): 1.8 min on 4 vCPUs (Intel Xeon).", "Together these used 55 vCPU-minutes."]}}